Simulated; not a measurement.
{"formula": "Gd3Pd6Sb5", "space_group": "Pmmn", "property": "Bader charges", "method": {"name": "r²SCAN, with Bader's analysis of the density", "program": "our DFT code", "known_error": "In our tests on over 100 crystals, our DFT code's and VASP's mean charges of an element differed by 0.01 e in the median, and by about 0.3 e at most, in perchlorates, where our DFT code's match a calculation with all the electrons."}, "notes": ["Sites are numbered by element in the order of the structure's list, and are given only where an element's atoms differ by 0.05 e or more.", "A Bader charge is not an oxidation state: in a salt it's usually smaller, and in an alloy it also counts how the atoms share the space.", "Our own script averages the atoms' charges, and gives any maximum of the density on a bond between two like atoms of a non-metal or metalloid to those atoms.", "Electrons between the atoms, as in an electride, count as an atom's unless the density has a maximum there.", "The values leave out spin–orbit coupling.", "The remaining notes are on the crystal's structure and ground state.", "r²SCAN can choose the wrong magnetic order in a metal."], "caution": "The crystal's structure or ground state is in some doubt; see the notes after the results.", "structure": {"origin_choice": 2, "cell": {"a": 4.399, "b": 13.285, "c": 10.15}, "sites": [["Gd", "2a", 0.25, 0.25, 0.2453], ["Gd", "4e", 0.25, 0.5738, 0.2451], ["Pd", "2b", 0.25, 0.75, 0.0205], ["Pd", "2b", 0.25, 0.75, 0.4684], ["Pd", "4e", 0.25, 0.089, 0.9894], ["Pd", "4e", 0.25, 0.5693, 0.6074], ["Sb", "2a", 0.25, 0.25, 0.825], ["Sb", "4e", 0.25, 0.1228, 0.5243], ["Sb", "4e", 0.25, 0.5886, 0.8614]], "relaxed_in": "r²SCAN", "starting_structure": "a calculated one from the Open Quantum Materials Database"}, "values": {"mean_charges_e": {"Gd": 1.63, "Pd": -0.62, "Sb": -0.23}, "charges_of_unlike_sites_e": {"Pd1": -0.56, "Pd2": -0.52, "Pd3": -0.63, "Pd4": -0.7, "Sb1": -0.26, "Sb2": -0.15, "Sb3": -0.28}, "mean_basin_volumes_Å3": {"Gd": 18.4, "Pd": 20.1, "Sb": 24.1}}, "ground_state": {"method": "r²SCAN", "program": "our DFT code", "energy_above_hull_meV_per_atom": 37, "magnetic_order": "ferrimagnetic", "kind_of_order_is_decided_in_this_method": false}, "notes_on_the_results": {"notes": ["The remaining notes are on the crystal's structure and ground state.", "The magnetic order is undecided, since the lowest states are too close to rank with confidence."]}, "run_times": {"this_property": ["Our DFT code, r²SCAN single point with Bader charges (28 atoms, 162 k-points, spin-polarised): 7.8 min on 16 vCPUs (AMD EPYC)."]}}